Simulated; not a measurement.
{"formula": "Sn2B2O5", "space_group": "P1", "property": "Seebeck coefficient against doping and temperature", "of": {"carriers": "electrons"}, "method": {"name": "Boltzmann equation at a constant relaxation time, on HSE06's bands with spin–orbit coupling, as our own script fitted them to its levels and r²SCAN's", "program": "The DFT code and BoltzTraP2 26.3.1", "known_error": "In our only tests with gaps over 1 eV in r²SCAN, on three oxides and TiCoSb, whose gaps reach 2.2 eV, it fell short of all 14 measured coefficients, typically by a third."}, "notes": ["BoltzTraP2 interpolated the bands from 268 k-points that symmetry leaves distinct, and misses further points near the edges by about 1 meV.", "Each mass is that of one parabolic band with as many electrons and the same conductivity or Seebeck coefficient.", "The values without an axis are for grains of all orientations side by side. In so low a symmetry the axes are the conductivity's principal ones, which are found anew at each doping and temperature.", "While one sign of carrier conducts, the coefficient depends on how the relaxation time changes with energy, and not on its length. The second set of values has scattering in proportion to the density of states, which in doped crystals missed measurements by more, nearly always falling short, and sometimes had the wrong sign.", "The highest power factor is sought among the dopings of 10¹⁷ to 10²¹ per cm³ that give the coefficient the carriers' own sign, and leave the Fermi level within 0.5 eV of the gap.", "Doping only moves the Fermi level in the static crystal's bands, which is crude at 10²¹ per cm³. Phonon drag and polarons are left out, and whether the crystal can be so doped or so heated isn't calculated.", "The remaining notes are on the crystal's structure and ground state.", "The gap in r²SCAN is typically 20 to 30% too narrow, by our tests."], "structure": {"cell": {"a": 6.851, "b": 7.158, "c": 7.808, "alpha": 76.76, "beta": 77.17, "gamma": 72.99}, "sites": [["Sn", "1a", 0, 0, 0], ["Sn", "1a", 0.003, 0.0504, 0.5154], ["Sn", "1a", 0.1807, 0.5266, 0.3263], ["Sn", "1a", 0.5665, 0.9472, 0.8605], ["Sn", "1a", 0.6698, 0.468, 0.648], ["Sn", "1a", 0.7456, 0.4684, 0.179], ["B", "1a", 0.0379, 0.6313, 0.7962], ["B", "1a", 0.1864, 0.2974, 0.6969], ["B", "1a", 0.1968, 0.3375, 1.0013], ["B", "1a", 0.4974, 0.8446, 0.3984], ["B", "1a", 0.5226, 0.1455, 0.1619], ["B", "1a", 0.533, 0.1466, 0.4837], ["O", "1a", 0.0143, 0.259, 0.0804], ["O", "1a", 0.0453, 0.1679, 0.7296], ["O", "1a", 0.0676, 0.5101, 0.6732], ["O", "1a", 0.1181, 0.5547, 0.9507], ["O", "1a", 0.3061, 0.2517, 0.8409], ["O", "1a", 0.3227, 0.2792, 0.521], ["O", "1a", 0.3335, 0.3052, 0.1322], ["O", "1a", 0.4745, 0.9525, 0.2322], ["O", "1a", 0.5006, 0.6479, 0.4407], ["O", "1a", 0.5268, 0.9387, 0.5238], ["O", "1a", 0.6173, 0.2021, 0.2935], ["O", "1a", 0.6654, 0.1646, 0.6024], ["O", "1a", 0.6719, 0.1241, 0.9962], ["O", "1a", 0.903, 0.4072, 0.4052], ["O", "1a", 0.9259, 0.8256, 0.7657]], "relaxed_in": "r²SCAN", "starting_structure": "a guess, made by putting other elements into another crystal's structure, and relaxing or resizing it with learned potentials"}, "values": {"net_doping_per_cm3": [1e+18, 1e+19, 1e+20, 1e+21], "seebeck_coefficient_microvolt_per_K": {"300 K": [-534, -338, -156, -49], "600 K": [-630, -433, -241, -84], "900 K": [-680, -482, -286, -104]}, "seebeck_coefficient_with_scattering_by_density_of_states_microvolt_per_K": {"300 K": [-481, -285, -111, -20], "600 K": [-570, -372, -182, -46], "900 K": [-623, -425, -231, -70]}, "seebeck_coefficient_by_axis_microvolt_per_K": {"best conducting": {"300 K": [-537, -341, -160, -55], "600 K": [-637, -440, -248, -92], "900 K": [-688, -490, -295, -110]}, "second": {"300 K": [-530, -334, -152, -39], "600 K": [-620, -422, -230, -70], "900 K": [-666, -468, -273, -92]}, "third": {"300 K": [-534, -338, -156, -44], "600 K": [-631, -433, -241, -79], "900 K": [-680, -482, -285, -100]}}, "conductivity_over_relaxation_time_1e18_per_ohm_m_s": {"300 K": [0.022, 0.22, 2.2, 18], "600 K": [0.021, 0.21, 2.0, 17], "900 K": [0.019, 0.19, 1.8, 16]}, "conductivity_over_relaxation_time_by_axis_1e18_per_ohm_m_s": {"best conducting": {"300 K": [0.034, 0.34, 3.3, 31], "600 K": [0.032, 0.32, 3.2, 29], "900 K": [0.03, 0.3, 3.0, 27]}, "second": {"300 K": [0.023, 0.23, 2.3, 16], "600 K": [0.021, 0.21, 2.0, 15], "900 K": [0.018, 0.17, 1.7, 13]}, "third": {"300 K": [0.0099, 0.098, 0.96, 7.5], "600 K": [0.0092, 0.091, 0.89, 7.2], "900 K": [0.0083, 0.083, 0.81, 6.6]}}, "fermi_level_above_the_conduction_band_bottom_eV": {"300 K": [-0.1, -0.04, 0.04, 0.22], "600 K": [-0.25, -0.13, 0.0, 0.21], "900 K": [-0.43, -0.25, -0.06, 0.19]}, "conductivity_mass_in_electron_masses": {"300 K": [1.3, 1.3, 1.3, 1.5], "600 K": [1.4, 1.4, 1.4, 1.6], "900 K": [1.5, 1.5, 1.5, 1.8]}, "seebeck_mass_in_electron_masses": {"300 K": [1.4, 1.4, 1.4, 1.7], "600 K": [1.4, 1.4, 1.5, 1.5], "900 K": [1.4, 1.4, 1.4, 1.3]}, "highest_power_factor_over_relaxation_time_1e10_W_per_m_K2_s": {"300 K": 5.4, "600 K": 15, "900 K": 21}, "doping_at_that_power_factor_per_cm3": {"300 K": 2e+20, "600 K": 4e+20, "900 K": 4e+20}, "seebeck_coefficient_at_that_power_factor_microvolt_per_K": {"300 K": -127, "600 K": -140, "900 K": -169}, "gap_of_these_bands_eV": 3.17}, "ground_state": {"method": "r²SCAN", "program": "dft", "energy_above_hull_meV_per_atom": 31, "magnetic_order": "none"}, "notes_on_the_results": {"notes": ["The bands are r²SCAN's, corrected by a fit to HSE06's own levels at 37 k-points. Near the edges the fit misses a point that is left out of it by about 1 meV, on average.", "The bands have a gap of 3.17 eV, against a gap of 2.60 eV in r²SCAN with spin–orbit coupling.", "Within 0.3 eV of their bottom, the conduction bands have minima at the zone-boundary point k = (0, 0.5, 0) (one valley). Here k is in the reciprocal axes of the conventional cell. Valleys with a barrier of under 15 meV between them count as one."]}, "run_times": {"this_property": ["r²SCAN+SOC single point with band energies, 5 runs (27 atoms, 36 k-points): from 53 s (bands at 7 k-points) to 2.5 min (bands at 79 k-points) on 16 vCPUs, summing to 8.4 min.", "Gaussian-process model of a hybrid's correction to the bands, 3 runs: 3 s each on 4 vCPUs (AMD EPYC), summing to 9 s.", "HSE06+SOC single point with band energies, 3 runs (27 atoms, 12 k-points, light settings): from 2.8 min (bands at 9 k-points) to 5.9 min (bands at 12 k-points) on 32 vCPUs (Intel Xeon), summing to 12 min.", "BoltzTraP2, band interpolation and Boltzmann transport (27 atoms, 14 bands, 268 irreducible k-points): 6 s on 4 vCPUs (AMD EPYC).", "BoltzTraP2, band interpolation and search for valleys (27 atoms, 14 bands, 268 irreducible k-points): 2 s on 4 vCPUs (AMD EPYC).", "Together these used 8.8 vCPU-hours."]}}